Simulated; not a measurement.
{"formula": "Rb2ZnI4", "space_group": "P2_1/m", "property": "orbital make-up of the electronic states", "method": {"name": "r²SCAN+rVV10, with Löwdin's projections of the states", "program": "our DFT code", "known_error": "In our tests on 61 crystals, our DFT code and VASP agreed within 0.05 eV on a centre and 1 point on a share nine times in ten, but another choice of orbitals often changes a share by 10 to 60% of itself, and typically moves a centre by 0.1 eV, or by 0.3 for an early metal's d and 0.7 for a metal's p."}, "notes": ["Our DFT code projects the states on free atoms' orbitals, made orthogonal by Löwdin's method, and our own script averages over energy, so counts and shares are approximate.", "A shell's centre is the mean energy of the middle 80% of its filled states, over all its element's atoms, and its marks are the means around their 10% and 90% points. Its count includes its share of the bonds, so a formally empty shell has one too.", "In our tests against measurement (in arXiv:1505.05245 and arXiv:2007.11150), r²SCAN put the d states of Zn and Cd 1.6 to 3.2 eV too high.", "Energies are from the valence-band top, and states are counted down to −17 eV. A shell may have gaps between its marks, so its centre is a mean and needn't be a level. Weight in a distant band can pull a mark far out, and the centre too.", "The shares of the highest filled and the lowest empty state are means over any states that are degenerate with them. Those within 0.3 eV can differ, since a flatter band nearby can outweigh that state.", "These states are calculated without spin–orbit coupling, which would split I 5p and Rb 4p.", "The remaining notes are on the crystal's structure and ground state.", "The gap of a halide in r²SCAN+rVV10 is typically 25 to 35% too narrow, by our tests.", "With spin–orbit coupling a gap in r²SCAN+rVV10 is usually too narrow, so it needn't be nearer the real one than the gap without."], "caution": "Some of these results are doubtful; see the notes after them.", "structure": {"cell": {"a": 7.567, "b": 8.058, "c": 10.287, "beta": 109.81}, "sites": [["Rb", "2e", 0.1942, 0.25, 0.0376], ["Rb", "2e", 0.2967, 0.25, 0.5869], ["Zn", "2e", 0.8037, 0.25, 0.2163], ["I", "2e", 0.5798, 0.25, 0.3596], ["I", "2e", 0.6308, 0.25, 0.9472], ["I", "4f", 0.0256, 0.5066, 0.2799]], "relaxed_in": "r²SCAN+rVV10", "starting_structure": "a calculated one from the Materials Project"}, "values": {"filled_shells": {"Rb 4p": {"electrons_per_atom": 6.0, "centre_eV": -10.02, "lower_mark_eV": -10.1, "upper_mark_eV": -9.9}, "Zn 3d": {"electrons_per_atom": 10.0, "centre_eV": -6.03, "lower_mark_eV": -6.1, "upper_mark_eV": -6.0}, "I 5p": {"electrons_per_atom": 5.6, "centre_eV": -1.2, "lower_mark_eV": -2.7, "upper_mark_eV": -0.4}}, "shares_within_0.3_eV_of_the_valence_band_top_percent": {"I 5p": 97, "Zn 3d": 2, "the rest": 2}, "shares_within_0.3_eV_of_the_conduction_band_bottom_percent": {"I 5p": 24, "the rest": 76}, "shares_of_the_highest_filled_state_percent": {"I 5p": 97, "Zn 3d": 2, "the rest": 1}, "shares_of_the_lowest_empty_state_percent": {"I 5p": 18, "the rest": 82}}, "ground_state": {"method": "r²SCAN+rVV10", "program": "our DFT code", "energy_above_hull_meV_per_atom": 0, "magnetic_order": "none"}, "notes_on_the_results": {"notes": ["The highest energy at which Rb 4p holds most of the states is −9.83 eV, and the next band begins 3.75 eV above that.", "The rest of the states lies in shells that aren't named, such as most elements' outer s, or in no orbital, as between the atoms. At the conduction-band bottom it is so large that the named shells are a poor description. Most metals' empty p shells aren't projected on, so their neighbours' counts and shares take in part of that weight."]}, "run_times": {"this_property": ["Our DFT code, r²SCAN+rVV10 single point with density of states (14 atoms, 36 k-points, 336-point k-mesh for the density of states): 46 s on 16 vCPUs (AMD EPYC)."]}}